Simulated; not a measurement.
{"formula": "CaLaCuSe3", "space_group": "Cmcm", "property": "band gap under pressure", "method": {"name": "r²SCAN+rVV10, from cells of slightly less and more volume with the shape and atoms relaxed, at 0 K", "program": "dft", "known_error": "In our tests of r²SCAN on nine mostly stiff crystals without moments, the gap's dE/d ln V was on average 1.0 eV from the measured one and its dE/dP 7 meV per GPa, though a soft crystal's error per GPa can be many times that."}, "notes": ["The remaining notes are on the crystal's structure and ground state.", "r²SCAN+rVV10 puts Cu's and Ag's filled d levels too high, so such a compound's gap is typically 0.6 to 1.1 eV too narrow, and can close."], "caution": "Some of these results are doubtful; see the notes after them.", "structure": {"cell": {"a": 4.082, "b": 13.043, "c": 11.192}, "sites": [["Ca", "4c", 0, 0.2453, 0.25], ["La", "4a", 0, 0, 0], ["Cu", "4c", 0, 0.5266, 0.25], ["Se", "4c", 0, 0.9143, 0.25], ["Se", "8f", 0, 0.3516, 0.5847]], "relaxed_in": "r²SCAN+rVV10", "starting_structure": "a calculated one from the Alexandria database"}, "values": {"gap_slope_with_pressure_meV_per_GPa": null, "gap_slope_with_log_volume_eV": null, "least_direct_gap_slope_with_log_volume_eV": -0.36, "hydrostatic_bulk_modulus_GPa": 50.5}, "ground_state": {"method": "r²SCAN+rVV10", "program": "dft", "energy_above_hull_meV_per_atom": 53, "band_gap_eV": 1.43, "magnetic_order": "none"}, "notes_on_the_results": {"notes": ["With 2% less and more volume (steps of 0.02 in ln V), and the shape and atoms relaxed, the pressure changes by +1.06 and −0.96 GPa, which is a bulk modulus of 50.5 GPa. Each 1% of volume changes a by 0.25%, b by 0.41% and c by 0.33%.", "The r²SCAN+rVV10 gap changes by −17 meV when squeezed and by +9 meV when stretched. Those make no single slope. The squeezed side alone gives a dE/d ln V of 0.87 eV and the stretched side 0.47, and neither counts as a result.", "The least direct gap changes by +8 meV when squeezed and by −7 meV when stretched, so its dE/d ln V is −0.36 eV and its dE/dP is 7.1 meV per GPa.", "A slope of under 1 eV in the volume is within the method's error, so even its sign is unsure."]}, "run_times": {"this_property": ["r²SCAN+rVV10 relaxation in a fixed cell, 6 runs (12 atoms, 162 k-points): from 11 s (3 steps) to 27 s (4 steps) on 16 vCPUs, summing to 2.1 min.", "r²SCAN+rVV10 single point with band energies, 3 runs (12 atoms, 40 k-points, bands at 32 k-points): 20 to 21 s each on 4 vCPUs (Intel Xeon), summing to 61 s.", "Together these used 38 vCPU-minutes."]}}